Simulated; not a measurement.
{"formula": "GeS2", "space_group": "I4_1/acd", "property": "point defect", "of": {"defect": "Al on Ge's site"}, "method": {"name": "DD-RSH-CAM supercell at one k-point, with the atoms held where r²SCAN+rVV10 left them after a search in PBEsol, and corrected for its size", "program": "VASP 6.6.1, with our DFT code for the band gap and the permittivities, and pydefect 0.10.1 for the correction", "known_error": "Four deep acceptors' levels were 0.4 to 1.2 eV deeper than measured."}, "notes": ["Charges from +3 to −1 were calculated, in a supercell of 48 atoms whose images lie 11.0 Å apart. There, at one mean-value k-point, away from Γ, VASP relaxed 17 defect structures with PBEsol, and then, with r²SCAN+rVV10, the best at each charge that the defect held. A relaxation stops, often at its first step in the second functional, once it is predicted to gain under 4 meV more in the first or 8 meV in the second, and that gain is counted. One that runs out of steps may have up to 50 meV left. The size correction (after Kumagai and Oba) uses a static permittivity of 6.4 to 6.8 by axis.", "VASP then ran DD-RSH-CAM on four of the defect's structures and on the perfect cell, with the atoms held. Those are the states that were stable in r²SCAN or might become so, and the hybrid hasn't tested any other charge. The valence-band top is the perfect cell's highest level, moved by r²SCAN's step from its k-point to the true top, and the gap of 4.1 eV is DD-RSH-CAM's by our DFT code. DD-RSH-CAM's share of exact exchange falls from 100% at short range to 20% at long range, which is the inverse of the crystal's electronic permittivity, and is half way between at 0.4 Å.", "This Al has no valence electron left to give once the defect's charge is −1, so at +1 the further holes are on the host's atoms. Only the nearest neighbours are listed, so longer bonds may be left out.", "The remaining notes are on the crystal's structure and ground state.", "The gap in r²SCAN+rVV10 is typically 20 to 30% too narrow, by our tests."], "caution": "Some of these results are doubtful; see the notes after them.", "values": {"host_band_gap_eV": 4.12, "stable_charges": [1, 0, -1], "further_charges_may_be_stable": true, "transition_levels": [{"charges": "+1/0", "above_valence_band_eV": 0.43, "below_conduction_band_eV": 3.68}, {"charges": "0/-1", "above_valence_band_eV": 1.15, "below_conduction_band_eV": 2.97}]}, "structure": {"origin_choice": 2, "cell": {"a": 11.046, "c": 18.837}, "sites": [["Ge", "32g", 0.0943, 0.1247, 0.3109], ["S", "16d", 0, 0.25, 0.0137], ["S", "16e", 0.2125, 0, 0.25], ["S", "32g", 0.0307, 0.0136, 0.8759]], "relaxed_in": "r²SCAN+rVV10", "starting_structure": "a calculated one from the Materials Project"}, "ground_state": {"method": "r²SCAN+rVV10", "program": "our DFT code", "energy_above_hull_meV_per_atom": 0, "magnetic_order": "none"}, "notes_on_the_results": {"notes": ["As the Fermi level rises through the gap, the defect's charge goes from +1 to 0, then −1. (+1/0) lies 0.43 eV above the valence-band top and 3.68 eV below the conduction-band bottom. (0/−1) lies 1.15 eV above the valence-band top and 2.97 eV below the conduction-band bottom.", "Counting from the valence-band top, the study from r²SCAN+rVV10's energies, in HSE06's gap of 3.4 eV, has (0/−1) at 1.01 eV. That puts (0/−1) 2.34 eV below HSE06's conduction-band bottom. That study's energy at a charge of 0 isn't plain r²SCAN's, whose self-interaction tends to spread a carrier. The trapped hole's energy is taken from its orbital, as calculated in the same structure without that carrier.", "At a charge of −1, it has 4 S at 2.24 Å, where Ge had 4 S at 2.22 Å. At a charge of 0, with one unpaired electron and 91% of the atoms' spin on two S, it has 4 S at 2.19 to 2.28 Å, where Ge had 4 S at 2.22 Å, and lies 0.3 Å off the site. At a charge of +1, it has 4 S at 2.20 to 2.35 Å, where Ge had 4 S at 2.22 Å, and lies 0.5 Å off the site, and one S atom has moved 1.4 Å off its site, and two S have formed a bond of 2.11 Å.", "At a charge of +1, DD-RSH-CAM leaves a force of 0.7 eV/Å, net of any in the perfect cell, on an atom, so that state might gain up to some tenths of an eV by relaxing. With self-interaction taken out, the study in r²SCAN traps a hole 1.01 eV from the valence-band top, at a charge of 0. Methods can differ by half an eV or more on such a carrier, even on one structure.", "No starting structure put a second hole into the first one's distortion, so a state with two may lie lower than any here, which would deepen its level or add one.", "Another form of this crystal is 2 meV per atom lower, so this one may be unstable to a distortion that this supercell can't hold."]}, "run_times": {"this_property": ["Our DFT code, r²SCAN DFPT permittivity and Born charges with their ground state (48 atoms, 16 k-points, further k-points of its own for the field's response): 49 s on 16 vCPUs (AMD EPYC).", "Our DFT code, RPA@r²SCAN dielectric matrix at one q-point with its ground state (48 atoms, 1 k-point, 4,794 empty bands, 100 eV screening cutoff): 13 min on 16 vCPUs (AMD EPYC).", "Our DFT code, DD-RSH-CAM single point (48 atoms, 9 k-points): 3.5 min on 32 vCPUs (AMD EPYC).", "Our DFT code, DD-RSH-CAM's screened stand-in single point with band energies (48 atoms, 9 k-points, bands at 2 k-points): 5.8 min on 32 vCPUs (AMD EPYC).", "Our DFT code, r²SCAN single point (48 atoms, 2×2×2 k-mesh): 22 s on 4 vCPUs (AMD EPYC).", "Our DFT code, r²SCAN single point (48 atoms, 32 k-points): 20 s on 16 vCPUs (AMD EPYC).", "Our DFT code, r²SCAN single point with band energies, 4 runs (48 atoms): from 15 s (16 k-points, bands at 4 k-points) to 40 s (2×2×2 k-mesh, bands at 31 k-points) on 16 vCPUs (AMD EPYC), summing to 99 s.", "Our DFT code, HSE06 single point with band energies (48 atoms, 9 k-points, bands at 2 k-points): 3.8 min on 32 vCPUs (AMD EPYC).", "Our DFT code, r²SCAN DFPT Γ-point phonons, permittivity and Born charges with their ground state (48 atoms, 16 k-points, further k-points of its own for the field's response): 4.5 min on 16 vCPUs (AMD EPYC).", "pydefect, finite-size charge corrections, 28 runs: 2 to 4 s each on 4 vCPUs, summing to 75 s.", "Its runs, timed or not, include those on the perfect crystal, and the semilocal search for the defect's structures."]}}